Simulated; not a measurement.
{"formula": "Ag7Au2In2Sn", "space_group": "Imm2", "property": "plasma frequency and Fermi velocity", "method": {"name": "r²SCAN", "program": "The DFT code and BoltzTraP2 26.3.1", "known_error": "In our tests on 28 metals, its plasma frequencies missed the measured ones by 13% in the median and were mostly too high, most of all in the magnets Fe and FeSn, at 1.7 and 2.6 times the measured."}, "notes": ["BoltzTraP2 interpolated the bands from 1163 irreducible k-points. The sums over the Fermi surface are at 300 K, without spin–orbit coupling. The plasma frequency is Drude's, unscreened. All electrons are taken to have one mean free path λ, which isn't calculated. Correlations that make electrons heavier are left out."], "structure": {"cell": {"a": 4.822, "b": 18.071, "c": 5.184}, "sites": [["Ag", "2a", 0, 0, 0], ["Ag", "4d", 0, 0.0807, 0.4977], ["Ag", "4d", 0, 0.3389, 0.1397], ["Ag", "4d", 0, 0.4173, 0.6609], ["Au", "4d", 0, 0.2465, 0.5806], ["In", "4d", 0, 0.1703, 0.0485], ["Sn", "2b", 0, 0.5, 0.1655]], "relaxed_in": "r²SCAN", "starting_structure": "a calculated one from the Alexandria database"}, "values": {"plasma_frequency_eV": 5.95, "rms_fermi_velocity_1e5_m_per_s": 10.2, "resistivity_times_mean_free_path_1e-16_ohm_m2": 14.7, "lowest_plasma_frequency_eV": 4.6, "highest_plasma_frequency_eV": 7.02, "resistivity_times_mean_free_path_along_best_axis_1e-16_ohm_m2": 11.2, "resistivity_times_mean_free_path_along_worst_axis_1e-16_ohm_m2": 22.8}, "ground_state": {"method": "r²SCAN", "program": "dft", "energy_above_hull_meV_per_atom": 43, "magnetic_order": "none"}, "notes_on_the_results": {"notes": ["The plasma frequency is 7.02 eV along a, 5.96 along c and 4.60 along b, with a root mean square of 5.95. On their own k-mesh, these sums have 0.24 states per eV and atom at the Fermi level.", "The resistivity times λ is 11.2 × 10⁻¹⁶ Ω m² along a, 14.0 along c and 22.8 along b, with a harmonic mean of 14.7."]}, "run_times": {"this_property": ["r²SCAN single point with band energies, 8 runs (12 atoms, 240 k-points): from 19 s (bands at 65 k-points) to 99 s (bands at 320 k-points) on 16 vCPUs, summing to 6.9 min.", "BoltzTraP2, band interpolation and Boltzmann transport, 4 runs (12 atoms, 7 bands): from 10 s (65 irreducible k-points) to 22 s (1,163 irreducible k-points) on 4 vCPUs (AMD EPYC), summing to 60 s.", "Together these used 1.9 vCPU-hours."]}}